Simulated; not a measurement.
{"formula": "Sc5Al", "space_group": "P4/mmm", "property": "Bader charges", "method": {"name": "r²SCAN, with Bader's analysis of the density", "program": "our DFT code", "known_error": "In our tests on over 100 crystals, our DFT code's and VASP's mean charges of an element differed by 0.01 e in the median, and by about 0.3 e at most, in perchlorates, where our DFT code's match a calculation with all the electrons."}, "notes": ["A Bader charge is not an oxidation state: in a salt it's usually smaller, and in an alloy it also counts how the atoms share the space.", "Our own script averages the atoms' charges, and gives any maximum of the density on a bond between two like atoms of a non-metal or metalloid to those atoms.", "Electrons between the atoms, as in an electride, count as an atom's unless the density has a maximum there.", "The remaining notes are on the crystal's structure and ground state.", "r²SCAN can give a metal moments that are too large, or that the real one lacks, and can choose the wrong order."], "caution": "Some of these results are doubtful; see the notes after them.", "structure": {"cell": {"a": 3.35, "c": 12.454}, "sites": [["Sc", "1a", 0, 0, 0], ["Sc", "2g", 0, 0, 0.3577], ["Sc", "2h", 0.5, 0.5, 0.1811], ["Al", "1d", 0.5, 0.5, 0.5]], "relaxed_in": "r²SCAN", "starting_structure": "a calculated one from the Alexandria database"}, "values": {"mean_charges_e": {"Sc": null, "Al": -1.71}, "mean_basin_volumes_Å3": {"Sc": 20.4, "Al": 30.3}, "electrons_outside_the_atoms_per_formula_unit": null}, "ground_state": {"method": "r²SCAN", "program": "our DFT code", "energy_above_hull_meV_per_atom": 64, "magnetic_order": "ferrimagnetic", "kind_of_order_is_decided_in_this_method": false}, "notes_on_the_results": {"notes": ["The density has maxima away from the nuclei, whose 0.90 electrons per formula unit belong to no atom.", "Some are so faint that a small change of the density could remove them. Sc has +0.52 e with them and about +0.34 without, so its charge is not settled.", "The basins leave out 5% of the cell, where the density is under 0.001 electrons per bohr³ or belongs to no atom.", "The remaining notes are on the crystal's structure and ground state.", "The magnetic order is undecided, since the lowest states are too close to rank with confidence.", "In its magnetic order, a distortion shifts atoms by up to 0.07 Å, which is averaged out in the structure that is given."]}, "run_times": {"this_property": ["Our DFT code, r²SCAN single point with Bader charges (6 atoms, 676 k-points, spin-polarised): 81 s on 4 vCPUs (AMD EPYC)."]}}